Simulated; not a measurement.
{"material": "amorphous SiO₂/largely crystalline HfO₂ with an oxide layer of 50% Ce and 50% Yb, at 3.6×10¹⁴ cations/cm²", "family": "thinner and thicker dipole layers between amorphous silica and largely crystalline hafnia", "design": {"dopant": "Ce", "codopant": "Yb", "share": 50, "cations": 4}, "added_cations_1e14_per_cm2": {"Ce": 1.81, "Yb": 1.81}, "method": "Learned potentials made this structure. NEP89 quenched the two films, and PET-MAD relaxed them, and then, with every mass set to 25 u, melted the middle of the stack at 5000 K, held it at 3200 K for 4.5 ps, cooled it to 1400 K in 9 ps and then to 100 K, and relaxed it. r²SCAN in VASP at 420 eV (PAW, Γ point, dipole correction) then relaxed it for up to 12 steps, towards 0.12 eV/Å. Atoms tagged 0 stayed where the potentials put them, and those tagged 2 moved as one body. A threshold shift is the vacuum step of a blank, which is the same stack with a layer of HfO₂, less this stack's. The learned potential is poor for open 4f shells, so it melted Lu in place of Yb, and only the DFT relaxation tells the two apart. There Yb is trivalent, with its 4f electrons held in the core, so their levels are left out of the gap. Our DFT code has no PAW file of Eu, Gd or Yb with 4f in the core, so VASP calculated these cells. The undoped ones are our DFT code's. The blank's layer has as many cations as this one. What HSE06 adds to the blank is taken from a blank with eight. No cell was tested for whether bonds still join the silica to the hafnia.", "check_against_measurements": "At this dose the method failed its check. With La, Al and Y, mean shifts from the blank were 0.165 V off, where predicting no shift gives 0.166, though the three came out in the measured order. From the stack with no layer, which wasn't the check's zero, they were 0.05 V off. The measured values were interpolated or scaled from other doses, and the other elements and quantities are unchecked at this one. No measured shift was compared for Ce. No measured shift was compared for Yb.", "limits": "There is no silicon channel, gate metal or fixed charge, and the layer was put at the interface by hand. The potentials have no explicit long-range electrostatics. PET-MAD's energies favour large dipoles more than r²SCAN's do, so it probably exaggerates differences between layers. The slab's free faces can set its gap. The melt's height is fixed by an assumed volume for each oxide, which the added thickness mostly repeats.", "note": "This is one small glass. Its step scatters from glass to glass by 0.6 to 1.2 V, depending on the layer, so only the mean of many is a prediction. A state's shares are of its weight inside VASP's PAW spheres, and another division would give other shares.", "zero_of_the_shifts": "The blank only adds HfO₂ to HfO₂, which should shift nothing, yet its vacuum step lies 0.21 ± 0.05 V from that of the stack with no layer, for an unknown cause. So the zero of these shifts is unsure by about that much, and those from the blank were mostly more negative than the measured ones.", "threshold_shift_of_all_cells_V": {"mean": -0.228, "standard_error": 0.074, "cells": 122, "mean_from_the_stack_with_no_layer": -0.015}, "r2SCAN": {"vacuum_step_hafnia_less_silica_eV": 0.213, "slab_gap_eV": 1.512, "highest_filled_state_shares": {"O": 0.94, "Si": 0.0, "Hf": 0.06, "Yb": 0.0, "Ce": 0.0}, "lowest_empty_state_shares": {"O": 0.01, "Si": 0.0, "Hf": 0.0, "Yb": 0.0, "Ce": 0.99}, "threshold_shift_V": -1.542, "largest_force_left_eV_per_angstrom": 0.128, "dopants": {"Ce": {"effective_coordination_number": 4.17, "oxygen_bond_angstrom": 2.174, "share_of_its_oxygens_on_Si": 0.67, "share_of_its_oxygens_on_Hf": 0.44}, "Yb": {"effective_coordination_number": 5.18, "oxygen_bond_angstrom": 2.198, "share_of_its_oxygens_on_Si": 0.58, "share_of_its_oxygens_on_Hf": 0.67}}, "Si_O_Si_bridges": 40, "oxygens_on_one_Si": 15, "O_O_bonds": 0}, "structure_from_the_learned_potentials": {"cell_angstrom": [10.5, 10.5, 28.0], "elements": "O Si O O Si O O O Si O O O Si Si O O Si O O Si Si Si O O O O O O O Si Si O O Si O Si Si O Si O O O O O O O Si O O Si O Si O Si O Si O O O Si O O O Si O O Si Si O O O O O O Hf O O Hf O Hf O Hf O O Hf O O O O O O Hf O O Hf Hf O O Hf O Hf O O O O O O Hf Hf Hf O Hf O Hf Hf O Hf O O O O Hf O O O Hf Hf O O Hf O O O Hf O O Hf O O O Hf O O O O O O O O Yb Ce Ce O Yb O", "tags": "11101001111001111000000001101101110011010000100011111010011010010000101122212222121121212211212111112211211111222112112211221221122212111222122111111111111", "positions_angstrom": [[3.141, 0.984, 9.802], [1.891, 0.847, 10.837], [6.037, 6.211, 9.135], [5.727, 4.44, 7.346], [4.434, 8.284, 11.689], [9.86, 3.636, 5.946], [4.069, 10.345, 7.684], [9.032, 5.622, 11.816], [1.108, 2.435, 15.394], [6.86, 3.798, 9.685], [5.133, 7.182, 12.592], [3.89, 1.062, 5.342], [5.192, 7.603, 6.13], [2.504, 8.865, 15.026], [0.778, 5.391, 10.274], [3.244, 5.732, 9.167], [1.696, 6.247, 9.267], [2.062, 2.992, 5.695], [9.553, 6.292, 6.104], [6.739, 4.906, 8.503], [4.602, 10.347, 6.139], [10.162, 10.208, 6.572], [0.714, 2.523, 7.882], [4.682, 3.587, 5.258], [3.867, 2.398, 7.6], [8.524, 2.33, 16.597], [2.455, 2.324, 14.539], [0.279, 1.008, 5.774], [8.699, 1.965, 9.115], [8.442, 8.611, 9.334], [3.622, 2.554, 5.981], [1.726, 7.785, 9.75], [4.725, 1.57, 13.513], [8.784, 2.652, 15.042], [6.201, 0.14, 6.307], [4.479, 6.776, 8.974], [1.485, 8.375, 11.236], [0.633, 1.713, 10.277], [4.22, 1.172, 8.626], [2.404, 1.278, 12.26], [7.399, 4.626, 5.37], [4.439, 8.884, 5.432], [8.222, 4.952, 7.817], [5.248, 6.187, 5.335], [5.805, 1.435, 9.096], [1.017, 6.368, 7.811], [5.783, 4.693, 5.753], [9.318, 7.638, 8.44], [0.223, 7.518, 11.833], [0.136, 5.803, 11.738], [5.094, 9.736, 11.878], [3.187, 1.194, 13.672], [1.142, 9.914, 10.978], [8.778, 4.847, 6.27], [6.25, 7.459, 15.58], [7.301, 9.563, 6.809], [8.658, 9.953, 6.031], [1.006, 5.236, 12.915], [2.83, 8.246, 12.095], [10.303, 7.266, 7.195], [7.194, 1.868, 11.331], [10.142, 0.188, 8.126], [4.367, 7.405, 7.5], [7.158, 2.166, 9.755], [7.586, 9.566, 8.412], [0.325, 8.695, 6.541], [10.347, 1.604, 8.893], [0.586, 2.57, 6.266], [8.654, 4.255, 14.752], [6.732, 8.081, 6.407], [8.278, 8.626, 10.852], [4.473, 7.928, 10.089], [8.864, 9.462, 20.728], [5.365, 6.739, 20.927], [1.866, 8.213, 22.313], [9.257, 7.264, 14.793], [3.607, 1.817, 22.737], [0.111, 0.376, 21.207], [5.358, 4.209, 20.73], [0.112, 5.625, 21.214], [8.91, 5.269, 17.413], [5.367, 8.212, 22.317], [0.076, 8.314, 18.34], [1.369, 1.526, 16.722], [7.113, 0.375, 21.214], [3.378, 8.072, 19.018], [7.11, 1.814, 22.742], [6.068, 4.95, 15.976], [0.115, 9.508, 22.68], [1.863, 6.738, 20.925], [7.206, 6.111, 13.707], [9.135, 1.126, 18.014], [1.861, 1.489, 20.921], [8.366, 7.713, 17.011], [8.859, 2.961, 22.318], [0.396, 4.67, 17.584], [6.088, 0.382, 16.04], [3.587, 5.052, 15.264], [7.168, 9.193, 16.039], [0.873, 4.014, 15.69], [1.859, 2.961, 22.314], [7.118, 9.508, 22.69], [4.782, 2.501, 17.557], [0.416, 0.407, 19.028], [3.614, 7.069, 22.737], [4.534, 5.788, 18.31], [3.336, 0.468, 18.89], [5.473, 0.702, 17.888], [10.371, 8.305, 16.211], [4.376, 4.362, 17.0], [0.111, 1.814, 22.738], [3.612, 5.626, 21.212], [8.864, 6.739, 20.926], [1.878, 9.224, 18.627], [1.842, 2.079, 18.574], [8.862, 1.492, 20.924], [7.863, 5.943, 15.76], [7.092, 6.562, 19.202], [3.617, 9.511, 22.688], [0.116, 7.066, 22.741], [9.098, 10.092, 16.631], [9.01, 6.892, 18.724], [5.37, 9.459, 20.732], [5.363, 1.488, 20.928], [7.272, 0.821, 18.845], [8.866, 8.212, 22.314], [7.112, 5.624, 21.215], [10.431, 2.844, 18.494], [0.142, 5.8, 19.204], [3.612, 0.375, 21.211], [7.102, 4.257, 22.691], [1.869, 9.46, 20.727], [3.045, 10.226, 14.358], [5.359, 2.963, 22.316], [5.882, 9.08, 17.792], [7.542, 9.36, 13.972], [5.268, 7.524, 18.863], [8.853, 4.211, 20.733], [7.116, 7.065, 22.742], [1.859, 4.21, 20.731], [5.111, 6.213, 14.377], [0.104, 4.257, 22.687], [3.608, 4.26, 22.688], [1.982, 9.184, 16.582], [0.751, 6.478, 16.557], [10.236, 1.983, 14.646], [7.693, 2.114, 13.966], [1.06, 8.331, 14.488], [2.376, 3.897, 17.916], [1.719, 5.933, 14.737], [7.29, 4.139, 12.681], [6.439, 0.495, 13.032], [3.461, 7.572, 14.875], [8.449, 7.623, 12.888], [5.447, 4.456, 13.112]]}, "structure_after_r2SCAN": {"cell_angstrom": [10.5, 10.5, 28.0], "elements": "O Si O O Si O O O Si O O O Si Si O O Si O O Si Si Si O O O O O O O Si Si O O Si O Si Si O Si O O O O O O O Si O O Si O Si O Si O Si O O O Si O O O Si O O Si Si O O O O O O Hf O O Hf O Hf O Hf O O Hf O O O O O O Hf O O Hf Hf O O Hf O Hf O O O O O O Hf Hf Hf O Hf O Hf Hf O Hf O O O O Hf O O O Hf Hf O O Hf O O O Hf O O Hf O O O Hf O O O O O O O O Yb Ce Ce O Yb O", "tags": "11101001111001111000000001101101110011010000100011111010011010010000101122212222121121212211212111112211211111222112112211221221122212111222122111111111111", "positions_angstrom": [[3.126, 0.983, 9.778], [1.903, 0.845, 10.839], [6.05, 6.219, 9.112], [5.727, 4.44, 7.346], [4.581, 8.224, 11.713], [9.86, 3.636, 5.946], [4.069, 10.345, 7.684], [9.21, 5.556, 11.888], [1.402, 2.478, 15.351], [6.858, 3.792, 9.678], [5.226, 7.047, 12.568], [3.89, 1.062, 5.342], [5.192, 7.603, 6.13], [2.783, 8.914, 14.984], [0.838, 5.366, 10.265], [3.269, 5.708, 9.136], [1.727, 6.235, 9.254], [2.062, 2.992, 5.695], [9.553, 6.292, 6.104], [6.739, 4.906, 8.503], [4.602, 10.347, 6.139], [10.162, 10.208, 6.572], [0.714, 2.523, 7.882], [4.682, 3.587, 5.258], [3.867, 2.398, 7.6], [8.837, 2.291, 16.582], [2.723, 2.4, 14.453], [0.279, 1.008, 5.774], [8.703, 1.978, 9.09], [8.446, 8.608, 9.342], [3.622, 2.554, 5.981], [1.799, 7.766, 9.759], [4.917, 1.604, 13.323], [9.06, 2.633, 15.027], [6.201, 0.14, 6.307], [4.479, 6.776, 8.974], [1.604, 8.37, 11.251], [0.624, 1.692, 10.288], [4.22, 1.172, 8.626], [2.478, 1.267, 12.241], [7.399, 4.626, 5.37], [4.439, 8.884, 5.432], [8.222, 4.952, 7.817], [5.248, 6.187, 5.335], [5.802, 1.438, 9.105], [1.017, 6.368, 7.811], [5.783, 4.693, 5.753], [9.318, 7.638, 8.44], [0.364, 7.485, 11.865], [0.305, 5.763, 11.774], [5.336, 9.627, 11.94], [3.386, 1.238, 13.58], [1.195, 9.895, 10.987], [8.778, 4.847, 6.27], [6.557, 7.483, 15.63], [7.301, 9.563, 6.809], [8.658, 9.953, 6.031], [1.274, 5.231, 12.888], [2.966, 8.29, 12.089], [10.303, 7.266, 7.195], [7.269, 1.848, 11.332], [10.142, 0.188, 8.126], [4.367, 7.405, 7.5], [7.166, 2.165, 9.77], [7.586, 9.566, 8.412], [0.325, 8.695, 6.541], [10.347, 1.604, 8.893], [0.586, 2.57, 6.266], [8.885, 4.237, 14.746], [6.732, 8.081, 6.407], [8.372, 8.628, 10.87], [4.532, 7.916, 10.097], [9.264, 9.453, 20.665], [5.765, 6.731, 20.864], [2.265, 8.205, 22.25], [9.567, 7.226, 14.773], [4.006, 1.809, 22.674], [0.511, 0.368, 21.144], [5.758, 4.201, 20.667], [0.511, 5.617, 21.151], [9.277, 5.274, 17.379], [5.767, 8.204, 22.254], [0.429, 8.321, 18.316], [1.719, 1.563, 16.66], [7.512, 0.367, 21.151], [3.767, 8.116, 18.926], [7.51, 1.806, 22.679], [6.373, 4.995, 16.039], [0.515, 9.5, 22.617], [2.262, 6.73, 20.862], [7.424, 6.127, 13.742], [9.488, 1.13, 18.013], [2.261, 1.481, 20.858], [8.722, 7.708, 16.987], [9.259, 2.953, 22.255], [0.747, 4.673, 17.569], [6.361, 0.364, 16.013], [3.88, 5.139, 15.375], [7.488, 9.197, 16.096], [1.156, 4.053, 15.653], [2.259, 2.952, 22.251], [7.518, 9.5, 22.627], [5.171, 2.541, 17.57], [0.802, 0.414, 18.972], [4.014, 7.06, 22.674], [4.844, 5.773, 18.447], [3.716, 0.483, 18.817], [5.811, 0.733, 17.884], [10.688, 8.297, 16.198], [4.705, 4.401, 17.073], [0.511, 1.806, 22.675], [4.012, 5.617, 21.149], [9.264, 6.731, 20.863], [2.232, 9.221, 18.578], [2.202, 2.07, 18.522], [9.261, 1.484, 20.862], [8.167, 5.943, 15.777], [7.469, 6.571, 19.148], [4.017, 9.503, 22.625], [0.516, 7.058, 22.678], [9.422, 10.09, 16.648], [9.387, 6.893, 18.693], [5.77, 9.451, 20.669], [5.762, 1.48, 20.865], [7.632, 0.838, 18.818], [9.266, 8.204, 22.252], [7.512, 5.616, 21.152], [10.801, 2.843, 18.436], [0.525, 5.815, 19.154], [4.012, 0.367, 21.148], [7.502, 4.249, 22.628], [2.268, 9.452, 20.664], [3.302, 10.286, 14.311], [5.759, 2.955, 22.253], [6.297, 9.118, 17.828], [7.799, 9.347, 13.998], [5.646, 7.543, 18.87], [9.253, 4.203, 20.67], [7.516, 7.057, 22.679], [2.259, 4.202, 20.668], [5.38, 6.25, 14.434], [0.504, 4.249, 22.624], [4.008, 4.252, 22.625], [2.288, 9.214, 16.542], [1.075, 6.5, 16.531], [10.526, 2.013, 14.602], [7.964, 2.08, 13.952], [1.337, 8.366, 14.459], [2.717, 3.89, 17.868], [2.011, 5.946, 14.717], [7.476, 4.119, 12.751], [6.635, 0.447, 13.105], [3.764, 7.644, 14.828], [8.687, 7.614, 12.924], [5.651, 4.444, 13.254]]}, "run_times": ["melt and quench of 2 cells with the learned potential PET-MAD, 64 runs (155 atoms): 1,972 to 4,486 s each on 4 vCPUs (AMD EPYC, Intel Xeon).", "r²SCAN relaxation in VASP, 128 runs (155 atoms): 1,279 to 12,850 s each on 16 vCPUs (AMD EPYC, Intel Xeon).", "HSE06 single point in VASP, 4 runs (155 atoms): 1,274 to 2,523 s each on 16 vCPUs (AMD EPYC, Intel Xeon)."]}